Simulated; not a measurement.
{"material": "amorphous Be₀.₉Mg₀.₁O₁ on 4H-SiC", "family": "amorphous insulators on GaN and silicon carbide", "design": {"channel": "4H-SiC", "host": "Be", "guest": "Mg", "share": 0.1, "nitrogen": 0}, "what": "one cell of amorphous Be₀.₉Mg₀.₁O₁", "formula": "Be68Mg7O75", "method": "Quenched from the melt with the learned potential PET-MAD, which also gave the vibrations, and relaxed with its cell in r²SCAN (our DFT code). The gap with vibrations is from one snapshot, so its difference from the gap at rest is noisy. A gap is at Γ. It passes over one filled level for every 20 anions, and up to as many empty ones that are spread over fewer than ten atoms. The optical permittivity is from r²SCAN in VASP.", "check_against_measurements": {"summary": "Barriers for holes were compared with 18 photoemission values from three groups, mostly of simple oxides on GaN. A change of insulator within one group's values was 0.63 eV off, against 1.03 eV for predicting no change, but among the metal oxides alone it was hardly better than predicting no change. Barriers for electrons failed the same check (1.6 eV off, no better than no change), and oxynitrides, the interface's own dipole and the other properties are unchecked.", "properties": {"barrier for holes": {"bar": "missed, with an error in a change of 0.63 eV, where 0.5 was allowed and predicting no change gives 1.03", "least_change_taken_as_resolved": "0.65 eV"}}, "failed": {"barrier for electrons": "an error in a change of 1.63 eV, against a bar of 0.50 and 1.60 for predicting no change"}}, "known_limit": "Against 12 measured cases on GaN and SiC, ten of this method's conduction edges were within about 0.8 eV, as often high as low. MgO's was about 3 eV too low, and that of an oxide of Al and Ti 1.5 eV too high. So a change in the barrier for electrons between insulators was no better than predicting none.", "caveats": ["By our own rule, a cell is partly crystallised if its cations' strongest Bragg peak is over half a perfect crystal's. Glassy ones have 0.15 to 0.4 of it, and some lie between.", "The hybrid's gaps of these glasses can miss those of real films by about 2 eV either way. Silica's is 9.9 eV against a measured 8.9 (Afanas'ev and Stesmans, 2000), and MgO's barriers on GaN are 2.3 eV for holes and 0.1 for electrons, against a measured 1.2 and 2.8 (Supardan and colleagues, 2019)."], "quench_ps": 15.0, "partly_crystallised": false, "density_g_cm3": 2.366, "optical_permittivity_zz": 2.599, "gap_ev": {"r2scan": 5.122, "hse06": 6.252, "dielectric_dependent_pbe0": 8.315, "dielectric_dependent_pbe0_with_vibrations": 7.99}, "cations": {"Be": {"anions_around": 3.5, "median_bond_angstrom": 1.605}, "Mg": {"anions_around": 5.143, "median_bond_angstrom": 2.035}}, "largest_force_left_ev_angstrom": 0.043, "structure_from_learned_potential": {"lattice_angstrom": [[11.18, 0.0, 0.0], [0.0, 11.18, 0.0], [0.0, 0.0, 11.18]], "sites_fractional": [["Be", 0.7338, 0.4624, 0.8665], ["Be", 0.4079, 0.6946, 0.4853], ["Be", 0.896, 0.3558, 0.711], ["O", 0.4214, 0.4738, 0.9984], ["Be", 0.8865, 0.9285, 0.8956], ["Be", 0.0104, 0.1921, 0.8203], ["Be", 0.5435, 0.9821, 0.0496], ["O", 0.6458, 0.9412, 0.9595], ["O", 0.9434, 0.4364, 0.6127], ["Mg", 0.5659, 0.2482, 0.2162], ["O", 0.3164, 0.0534, 0.799], ["Be", 0.3793, 0.3527, 0.6447], ["Be", 0.05, 0.7904, 0.0173], ["Be", 0.1666, 0.2785, 0.9389], ["Be", 0.495, 0.2902, 0.4899], ["Be", 0.2942, 0.7632, 0.0794], ["Be", 0.5443, 0.071, 0.396], ["O", 0.3252, 0.4242, 0.2861], ["O", 0.5638, 0.0301, 0.5331], ["O", 0.7222, 0.8362, 0.4883], ["Be", 0.1896, 0.9941, 0.8072], ["Be", 0.2376, 0.5257, 0.2424], ["O", 0.0647, 0.8363, 0.2281], ["Be", 0.0815, 0.4902, 0.3591], ["O", 0.1423, 0.8126, 0.4616], ["Be", 0.83, 0.5501, 0.3272], ["O", 0.7176, 0.5426, 0.3986], ["O", 0.9321, 0.2177, 0.6867], ["O", 0.1848, 0.7748, 0.9919], ["Be", 0.9187, 0.5677, 0.09], ["O", 0.6004, 0.3979, 0.8302], ["Be", 0.9566, 0.5375, 0.5223], ["O", 0.1198, 0.2809, 0.0652], ["O", 0.5486, 0.6272, 0.8414], ["O", 0.9932, 0.9162, 0.9782], ["Be", 0.2002, 0.347, 0.3038], ["O", 0.317, 0.9539, 0.5636], ["O", 0.2932, 0.664, 0.5719], ["Be", 0.5563, 0.4142, 0.9802], ["Be", 0.715, 0.8266, 0.9585], ["O", 0.4639, 0.223, 0.626], ["Be", 0.6256, 0.7572, 0.5691], ["O", 0.515, 0.2901, 0.0438], ["Be", 0.0128, 0.801, 0.5353], ["Be", 0.5708, 0.1276, 0.6447], ["Be", 0.2371, 0.3106, 0.5155], ["O", 0.1731, 0.858, 0.774], ["Be", 0.871, 0.6861, 0.8414], ["Be", 0.3473, 0.134, 0.9108], ["Be", 0.5087, 0.4995, 0.7856], ["O", 0.2805, 0.6231, 0.1499], ["O", 0.5993, 0.3824, 0.4767], ["Be", 0.4449, 0.9921, 0.8363], ["O", 0.7597, 0.6012, 0.8351], ["O", 0.0354, 0.6498, 0.5645], ["O", 0.9239, 0.206, 0.9386], ["Be", 0.0606, 0.3944, 0.1107], ["Be", 0.7157, 0.4655, 0.1441], ["Be", 0.068, 0.0309, 0.987], ["Be", 0.6689, 0.0354, 0.8571], ["O", 0.304, 0.259, 0.9366], ["O", 0.4316, 0.9805, 0.3601], ["Be", 0.1281, 0.1307, 0.3897], ["Be", 0.8114, 0.1496, 0.9001], ["O", 0.677, 0.3738, 0.2355], ["O", 0.3147, 0.6763, 0.8085], ["Be", 0.4137, 0.8765, 0.2634], ["O", 0.2919, 0.8693, 0.1791], ["Be", 0.9433, 0.7729, 0.1924], ["Mg", 0.3341, 0.1291, 0.351], ["Be", 0.9389, 0.3502, 0.9284], ["Be", 0.6573, 0.6184, 0.945], ["O", 0.2284, 0.1687, 0.4861], ["O", 0.2394, 0.3004, 0.6644], ["O", 0.6905, 0.2071, 0.68], ["O", 0.6722, 0.1771, 0.9078], ["Be", 0.6114, 0.5294, 0.4992], ["Be", 0.1495, 0.1775, 0.1472], ["O", 0.6647, 0.8032, 0.7089], ["Be", 0.5676, 0.1655, 0.0081], ["O", 0.1388, 0.0482, 0.1047], ["Be", 0.224, 0.9278, 0.467], ["Be", 0.0451, 0.8068, 0.7463], ["O", 0.1648, 0.518, 0.7184], ["O", 0.0797, 0.325, 0.8397], ["O", 0.4933, 0.2011, 0.3692], ["Be", 0.2967, 0.5735, 0.7033], ["O", 0.4762, 0.5741, 0.4282], ["Be", 0.0548, 0.5938, 0.6983], ["O", 0.9728, 0.8648, 0.6507], ["O", 0.0991, 0.0839, 0.8582], ["O", 0.6337, 0.6163, 0.6069], ["Be", 0.1728, 0.6627, 0.4954], ["O", 0.4267, 0.7201, 0.0223], ["O", 0.1689, 0.9929, 0.3496], ["O", 0.9953, 0.1366, 0.4343], ["Mg", 0.8056, 0.9005, 0.6665], ["O", 0.8147, 0.028, 0.8254], ["O", 0.9486, 0.5238, 0.3865], ["O", 0.8255, 0.8094, 0.8784], ["O", 0.8061, 0.0447, 0.5551], ["Mg", 0.3118, 0.1285, 0.6337], ["O", 0.6692, 0.0182, 0.342], ["Be", 0.2175, 0.7546, 0.8634], ["O", 0.4864, 0.7999, 0.5512], ["Be", 0.3794, 0.5885, 0.0585], ["O", 0.3944, 0.7528, 0.3425], ["Be", 0.1709, 0.9442, 0.1957], ["Be", 0.6574, 0.2723, 0.7964], ["Be", 0.6905, 0.9803, 0.4784], ["O", 0.9586, 0.4472, 0.0344], ["O", 0.1939, 0.2082, 0.2721], ["O", 0.1328, 0.3721, 0.4358], ["O", 0.5658, 0.0238, 0.7569], ["Be", 0.7219, 0.6863, 0.1871], ["O", 0.3683, 0.3693, 0.4999], ["O", 0.8094, 0.5623, 0.1834], ["Mg", 0.3338, 0.8089, 0.6727], ["O", 0.1144, 0.4437, 0.2253], ["O", 0.5831, 0.6661, 0.2185], ["O", 0.0026, 0.6814, 0.7965], ["Be", 0.3904, 0.4623, 0.4025], ["O", 0.4487, 0.8517, 0.8131], ["Be", 0.8105, 0.1515, 0.6473], ["O", 0.1781, 0.5971, 0.3682], ["Be", 0.4375, 0.7172, 0.8729], ["O", 0.4564, 0.0658, 0.9637], ["Be", 0.5626, 0.8828, 0.7432], ["O", 0.6739, 0.4862, 0.0111], ["O", 0.9376, 0.895, 0.4235], ["Be", 0.8124, 0.8323, 0.3828], ["Be", 0.062, 0.8901, 0.3573], ["O", 0.4007, 0.4736, 0.7125], ["O", 0.8367, 0.3812, 0.8312], ["O", 0.5318, 0.8892, 0.1621], ["Be", 0.9173, 0.0324, 0.4702], ["Be", 0.162, 0.3844, 0.7404], ["O", 0.674, 0.7239, 0.0383], ["Be", 0.4939, 0.6583, 0.3181], ["Be", 0.6704, 0.4168, 0.3659], ["Be", 0.451, 0.9324, 0.5029], ["O", 0.8179, 0.776, 0.2556], ["Be", 0.6544, 0.659, 0.7374], ["Be", 0.6183, 0.9914, 0.2208], ["O", 0.6003, 0.0958, 0.1301], ["Be", 0.3897, 0.3405, 0.0056], ["Be", 0.5458, 0.7522, 0.1099], ["Mg", 0.0067, 0.2843, 0.528], ["Mg", 0.2247, 0.7386, 0.283], ["O", 0.965, 0.6964, 0.0772]]}, "structure_after_r2scan": {"lattice_angstrom": [[11.126, -0.01, -0.015], [-0.01, 11.174, 0.028], [-0.015, 0.028, 11.196]], "sites_fractional": [["Be", 0.7346, 0.4618, 0.8672], ["Be", 0.4081, 0.6941, 0.4858], ["Be", 0.8946, 0.3555, 0.7102], ["O", 0.4212, 0.4736, 1.0], ["Be", 0.8866, 0.9293, 0.8953], ["Be", 0.0107, 0.1919, 0.8203], ["Be", 0.546, 0.981, 0.05], ["O", 0.6469, 0.9406, 0.9592], ["O", 0.9394, 0.4365, 0.6109], ["Mg", 0.5705, 0.246, 0.218], ["O", 0.3165, 0.053, 0.7996], ["Be", 0.3782, 0.3524, 0.6439], ["Be", 0.0497, 0.792, 0.0176], ["Be", 0.1673, 0.281, 0.9392], ["Be", 0.4954, 0.2901, 0.4906], ["Be", 0.2941, 0.7641, 0.0789], ["Be", 0.5454, 0.0709, 0.3967], ["O", 0.3255, 0.4252, 0.2855], ["O", 0.5645, 0.0296, 0.5337], ["O", 0.7226, 0.8357, 0.4895], ["Be", 0.1892, 0.9933, 0.8065], ["Be", 0.238, 0.5269, 0.2424], ["O", 0.064, 0.8379, 0.2274], ["Be", 0.081, 0.4912, 0.3585], ["O", 0.1424, 0.8133, 0.4599], ["Be", 0.8298, 0.5502, 0.3266], ["O", 0.7182, 0.5431, 0.3992], ["O", 0.933, 0.2176, 0.687], ["O", 0.1845, 0.7754, 0.9908], ["Be", 0.9185, 0.5683, 0.0905], ["O", 0.5994, 0.397, 0.8315], ["Be", 0.9543, 0.5386, 0.5218], ["O", 0.1197, 0.2832, 0.065], ["O", 0.548, 0.626, 0.8417], ["O", 0.9922, 0.9177, 0.9799], ["Be", 0.2002, 0.3479, 0.3025], ["O", 0.3171, 0.9539, 0.5635], ["O", 0.2925, 0.6638, 0.5717], ["Be", 0.5562, 0.4133, 0.9815], ["Be", 0.7161, 0.826, 0.9577], ["O", 0.4637, 0.223, 0.6272], ["Be", 0.6259, 0.7566, 0.57], ["O", 0.5152, 0.2893, 0.0465], ["Be", 0.0131, 0.802, 0.534], ["Be", 0.5711, 0.1279, 0.6451], ["Be", 0.2364, 0.3098, 0.514], ["O", 0.1736, 0.8575, 0.7728], ["Be", 0.8724, 0.686, 0.8426], ["Be", 0.3469, 0.1331, 0.9113], ["Be", 0.5073, 0.4983, 0.7868], ["O", 0.2799, 0.6242, 0.1501], ["O", 0.6002, 0.3823, 0.4785], ["Be", 0.4442, 0.991, 0.8366], ["O", 0.7605, 0.6009, 0.8367], ["O", 0.0342, 0.6507, 0.564], ["O", 0.9248, 0.2051, 0.9396], ["Be", 0.0599, 0.3959, 0.1105], ["Be", 0.7166, 0.4645, 0.1454], ["Be", 0.0673, 0.0328, 0.9866], ["Be", 0.6683, 0.0354, 0.8565], ["O", 0.3045, 0.2583, 0.9375], ["O", 0.4328, 0.9802, 0.3597], ["Be", 0.128, 0.1318, 0.3888], ["Be", 0.8116, 0.1487, 0.9015], ["O", 0.6802, 0.373, 0.2384], ["O", 0.3135, 0.6746, 0.8086], ["Be", 0.4146, 0.8766, 0.263], ["O", 0.2925, 0.8704, 0.178], ["Be", 0.9416, 0.7751, 0.1917], ["Mg", 0.3345, 0.1283, 0.3498], ["Be", 0.9385, 0.3499, 0.9294], ["Be", 0.6572, 0.6172, 0.9459], ["O", 0.2296, 0.1681, 0.4846], ["O", 0.2372, 0.2994, 0.6628], ["O", 0.691, 0.2064, 0.6815], ["O", 0.6721, 0.1767, 0.9085], ["Be", 0.6127, 0.5295, 0.5001], ["Be", 0.1503, 0.1792, 0.1463], ["O", 0.6644, 0.8026, 0.71], ["Be", 0.5685, 0.1656, 0.0091], ["O", 0.1402, 0.0505, 0.1031], ["Be", 0.224, 0.929, 0.4661], ["Be", 0.045, 0.8072, 0.7451], ["O", 0.1638, 0.5171, 0.7166], ["O", 0.0804, 0.3252, 0.8396], ["O", 0.4946, 0.201, 0.3701], ["Be", 0.2959, 0.5728, 0.7028], ["O", 0.4761, 0.5741, 0.4286], ["Be", 0.0547, 0.5945, 0.6977], ["O", 0.9735, 0.8655, 0.6488], ["O", 0.0983, 0.0823, 0.8565], ["O", 0.635, 0.6151, 0.6083], ["Be", 0.1722, 0.6632, 0.4947], ["O", 0.4267, 0.72, 0.0219], ["O", 0.1694, 0.9943, 0.3484], ["O", 0.9951, 0.1372, 0.4339], ["Mg", 0.8059, 0.8991, 0.6666], ["O", 0.8148, 0.029, 0.8244], ["O", 0.9487, 0.5252, 0.3861], ["O", 0.8265, 0.8098, 0.877], ["O", 0.8069, 0.0444, 0.5564], ["Mg", 0.3107, 0.1281, 0.6337], ["O", 0.6713, 0.0192, 0.3428], ["Be", 0.2163, 0.7535, 0.8626], ["O", 0.4867, 0.7995, 0.5518], ["Be", 0.3789, 0.5885, 0.0592], ["O", 0.3944, 0.7536, 0.3429], ["Be", 0.1717, 0.946, 0.1935], ["Be", 0.6573, 0.2721, 0.7968], ["Be", 0.6914, 0.9805, 0.4794], ["O", 0.9572, 0.4478, 0.0341], ["O", 0.1942, 0.2095, 0.271], ["O", 0.1321, 0.3718, 0.4348], ["O", 0.565, 0.0233, 0.7571], ["Be", 0.7212, 0.686, 0.1873], ["O", 0.3679, 0.3689, 0.4992], ["O", 0.8094, 0.5626, 0.1838], ["Mg", 0.3327, 0.8079, 0.6723], ["O", 0.1136, 0.4453, 0.2249], ["O", 0.5817, 0.6644, 0.2174], ["O", 0.0036, 0.6816, 0.7956], ["Be", 0.3905, 0.4625, 0.4023], ["O", 0.4476, 0.8507, 0.8128], ["Be", 0.8115, 0.1498, 0.6497], ["O", 0.1779, 0.5979, 0.3681], ["Be", 0.4368, 0.7161, 0.873], ["O", 0.4563, 0.0646, 0.9648], ["Be", 0.5615, 0.8822, 0.7422], ["O", 0.6744, 0.4848, 0.0125], ["O", 0.9369, 0.8967, 0.4221], ["Be", 0.8116, 0.8323, 0.3826], ["Be", 0.0615, 0.8918, 0.3556], ["O", 0.3996, 0.4723, 0.7123], ["O", 0.8361, 0.3797, 0.831], ["O", 0.5333, 0.8884, 0.1625], ["Be", 0.917, 0.0329, 0.4704], ["Be", 0.1618, 0.3837, 0.7395], ["O", 0.6747, 0.7232, 0.0374], ["Be", 0.4932, 0.6582, 0.3178], ["Be", 0.6709, 0.4171, 0.3679], ["Be", 0.4512, 0.9317, 0.5031], ["O", 0.8163, 0.7766, 0.2556], ["Be", 0.6544, 0.6581, 0.7383], ["Be", 0.6197, 0.9905, 0.2222], ["O", 0.6031, 0.0947, 0.1304], ["Be", 0.3896, 0.3399, 0.0076], ["Be", 0.546, 0.7515, 0.1091], ["Mg", 0.0038, 0.2855, 0.5258], ["Mg", 0.2239, 0.7399, 0.2831], ["O", 0.9644, 0.6974, 0.0779]]}, "run_times": ["r²SCAN and HSE06 on the channel's crystal in our DFT code (8 atoms): 8 s on 16 vCPUs (Intel Xeon).", "melt, quench and vibrations of the glass with PET-MAD, 6 runs (150 atoms): 2,165 to 2,335 s each on 4 vCPUs (Intel Xeon).", "r²SCAN relaxation of the glass in our DFT code, 6 runs (150 atoms): 106 to 310 s each on 16 vCPUs (AMD EPYC, Intel Xeon).", "levels of the glass in our DFT code, once with HSE06 and twice with dielectric-dependent PBE0, 6 runs (150 atoms): 158 to 509 s each on 16 vCPUs (AMD EPYC, Intel Xeon).", "melt and quench of the insulator on the channel with PET-MAD, 10 runs (320 atoms): 1,686 to 2,667 s each on 16 vCPUs (AMD EPYC).", "r²SCAN relaxation of the stack in our DFT code, 10 runs (416 atoms): 156 to 467 s each on 16 vCPUs (AMD EPYC, Intel Xeon)."]}